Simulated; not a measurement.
{"formula": "KSbSeS", "space_group": "P-1", "property": "Bader charges", "method": {"name": "r²SCAN+rVV10, with Bader's analysis of the density", "program": "our DFT code", "known_error": "In our tests on over 100 crystals, our DFT code's and VASP's mean charges of an element differed by 0.01 e in the median, and by about 0.3 e at most, in perchlorates, where our DFT code's match a calculation with all the electrons."}, "notes": ["A Bader charge is not an oxidation state: in a salt it's usually smaller, and in an alloy it also counts how the atoms share the space.", "Our own script averages the atoms' charges, and gives any maximum of the density on a bond between two like atoms of a non-metal or metalloid to those atoms.", "The values leave out spin–orbit coupling.", "The remaining notes are on the crystal's structure and ground state.", "The gap in r²SCAN+rVV10 is typically 20 to 30% too narrow, by our tests."], "structure": {"cell": {"a": 6.284, "b": 6.502, "c": 7.036, "alpha": 113.87, "beta": 109.34, "gamma": 91.69}, "sites": [["K", "2i", 0.1473, 0.3618, 0.257], ["Sb", "2i", 0.4114, 0.0974, 0.7657], ["Se", "2i", 0.1994, 0.8737, 0.2813], ["S", "2i", 0.3668, 0.7281, 0.7743]], "relaxed_in": "r²SCAN+rVV10", "starting_structure": "a calculated one, made by putting other elements into a structure from the Materials Project or the Crystallography Open Database and relaxing it with the learned potential PET-OMat"}, "values": {"mean_charges_e": {"K": 0.81, "Sb": 1.08, "Se": -0.89, "S": -1.0}, "mean_basin_volumes_Å3": {"K": 21.5, "Sb": 28.2, "Se": 38.2, "S": 33.9}}, "ground_state": {"method": "r²SCAN+rVV10", "program": "our DFT code", "energy_above_hull_meV_per_atom": 3, "magnetic_order": "none"}, "run_times": {"this_property": ["Our DFT code, r²SCAN+rVV10 single point with Bader charges (8 atoms, 180 k-points): 8 s on 16 vCPUs (AMD EPYC)."]}}